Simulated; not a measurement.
{"material": "amorphous TiO₂", "defect": "Mg in place of Ti", "method": "These results are calculated by density functional theory, in the hybrid HSE06 unless a key names another functional. The film is modelled by 6 periodic cells, with no surface, which were chosen from 8 for a low energy and a wide gap. First the learned potential PET-MAD-S 1.6 quenched them from the melt at about 50 K/ps, with springs to keep hot anions from pairing. r²SCAN then aged each by keeping whichever of over 100 local disturbances lowered it, and r²SCAN+rVV10 relaxed it to zero stress. Plain r²SCAN then relaxed its atoms once more. Each site is a random Ti atom of a cell. The film only relaxes about the defect, and isn't melted or annealed with it, so an impurity that was there during growth may be bonded otherwise. Our plane-wave PAW DFT code relaxed each charge at fixed volume and spin, first in r²SCAN (500 eV) from distorted starts and from the neighbouring charges' structures, and then in HSE06 (450 eV) from the best of those, at Γ. Spin–orbit coupling and zero-point motion are left out. Charged cells have Kumagai and Oba's correction, and vertical levels that of Gake et al., both in our own code, with the film's dielectric constants from perturbation theory in r²SCAN, at Γ in one to three of its cells.", "known_error": "In our tests, mostly on vacancies, H and main-group guests in oxides and nitrides, a site's thermodynamic level in HSE06 moved by 0.05 eV in VASP at the same structures (root mean square), by 0.2 in a cell four times as large, and by 0.2 with 60% more starts, which moved a mean of six sites by 0.1. Most hardly moved, and a few by 1 eV or more. Those starts moved HSE06's vertical levels by 0.4 eV, and formation energies in both HSE06 and r²SCAN by 0.2, apart from two sites in Si₃N₄. Where we compared them, HSE06's gaps of such cells lay from about 1.5 eV under measured ones (SiO₂ and AlN) to about 1 over (Nb₂O₅), so whether a level near an edge is in a real film's gap isn't settled.", "check_against_measurements": "In HSE06, eleven vertical levels in amorphous oxides were 0.9 eV from measured absorption, photoemission and detrapping energies (root mean square), which misses our bar of 0.6, though an absorption also has the attraction that these leave out. The error in a change was 1.2 eV, against 2.1 for predicting none. HSE06's thermodynamic levels in two silicate glasses failed against redox potentials in melts: under 80% of pairs were in order, and changes were worse than predicting none. A melt compensates each charge and these cells don't, and the errors follow the defect's charge, by about 1 eV for each unit.", "definitions": "A level is the Fermi level at which two relaxed charges are equal in energy, whatever barrier lies between them. A vertical level keeps the atoms of its first charge, and has no attraction between electron and hole. Each method's edges are its own highest filled and lowest empty levels of the same cell with nothing added. They can be tail states, and they and the film's own traps can lie on the miscoordinated atoms that a fast quench leaves. U is the level at which a charge gains an electron less that at which it loses one. It is given only at sites where every carrier is on or beside the defect, and the spin on the Mg changes in both steps with no bond between anions made or broken, so its mean needn't be the difference of the mean levels. A carrier counts as spread if under about half of it lies in a sphere of 15 atoms' volume. So small a cell can't hold a shallow, hydrogen-like state. A state with no unpaired electron is spin-restricted. Each method has its own state of each charge, which is the lowest that it found, except that one with a spread carrier has to be 0.7 eV lower to count, and one with a carrier trapped elsewhere 0.5 eV. Charges that weren't tried can be lower, as the film itself can trap further carriers. A bond is any contact within 0.45 Å of the covalent radii's sum that no third atom bridges at over 80°. Formation energies have the Fermi level at the method's own valence edge, and exchange atoms with hcp Mg and ω-Ti. They leave out what the glass itself gained, where undoing the defect shows a gain. If the Mg held all the change, its formal valence would be the charge plus 4. An atom's spin or share is that in its Voronoi cell.", "charges_tried": ["0", "−1", "−2"], "site": "2 of 6", "place_angstrom": [4.55, 10.14, 7.52], "bonds_of_the_Ti_that_was_there_in_r2scan": "O at 1.81, O at 1.96, O at 1.98, O at 2.00, O at 2.00, O at 2.08 Å", "the_host_cells_atoms_by_number_of_bonds_in_r2scan": {"O": {"2": 16, "3": 46, "4": 10}, "Ti": {"5": 8, "6": 26, "7": 2}}, "structure_before_relaxing_made_from_the_r2scan_host": {"lattice_angstrom": [[10.793, -0.065, -0.27], [-0.067, 10.968, -0.284], [-0.276, -0.288, 10.715]], "positions_angstrom": {"O1": [7.68, 6.9, 1.8], "O2": [7.91, 8.21, 5.47], "O3": [10.62, 1.47, -0.19], "O4": [2.48, 8.18, 9.56], "O5": [7.06, 0.1, 5.81], "O6": [9.34, 9.24, 10.44], "O7": [0.48, 2.34, 2.52], "O8": [8.64, 2.74, 4.87], "O9": [9.69, 10.28, 5.7], "O10": [10.11, 0.92, 4.14], "O11": [2.57, 9.88, 7.36], "O12": [8.84, 8.46, 7.78], "O13": [8.07, 4.98, 10.7], "O14": [4.33, 8.24, 6.93], "O15": [4.32, 9.82, 9.29], "O16": [4.97, 2.05, 4.67], "O17": [9.86, 8.01, 3.84], "O18": [8.25, 10.81, 8.24], "O19": [2.88, 0.3, 4.16], "O20": [3.62, 3.24, 7.32], "O21": [2.43, 6.11, 8.13], "O22": [8.29, 9.58, 2.93], "O23": [10.29, 6.23, 5.7], "O24": [3.7, 8.66, 4.06], "O25": [3.19, 6.56, 1.28], "O26": [7.42, 1.4, 3.32], "O27": [0.3, 3.58, 5.52], "O28": [8.16, 3.48, 1.76], "O29": [2.38, 2.29, 10.95], "O30": [8.43, 4.74, 6.47], "O31": [6.6, 2.62, 6.76], "O32": [1.12, 6.57, 0.01], "O33": [5.7, 4.17, 8.3], "O34": [7.05, 7.51, 9.61], "O35": [1.03, 5.68, 3.93], "O36": [1.36, 1.11, 6.26], "O37": [6.39, 9.19, 7.71], "O38": [5.96, 7.65, 3.84], "O39": [5.81, 10.2, 2.46], "O40": [5.01, 2.38, 9.98], "O41": [9.69, 2.17, 7.36], "O42": [9.18, 0.67, 1.75], "O43": [7.97, 2.4, 9.58], "O44": [7.0, 10.34, -0.1], "O45": [4.77, 6.48, 9.31], "O46": [5.75, 0.61, 8.55], "O47": [2.72, 3.16, 4.46], "O48": [0.59, 8.34, 7.14], "O49": [8.39, 5.83, 3.86], "O50": [1.73, 4.38, 1.92], "O51": [5.93, 4.85, 0.42], "O52": [4.22, 0.58, 0.74], "O53": [0.42, 10.17, 2.49], "O54": [2.4, 7.18, 5.72], "O55": [1.58, -0.3, 0.36], "O56": [0.13, 0.1, 8.54], "O57": [4.55, 3.57, 2.22], "O58": [5.46, 7.79, 1.02], "O59": [10.3, 5.99, 1.4], "O60": [1.02, 9.45, 4.84], "O61": [9.71, 6.04, 8.53], "O62": [3.93, 5.65, 4.1], "O63": [3.25, 9.34, 1.69], "O64": [4.84, 5.87, 6.65], "O65": [3.21, 4.57, 9.9], "O66": [4.19, 0.79, 6.79], "O67": [9.92, 4.03, 3.16], "O68": [1.45, 7.81, 3.03], "O69": [10.62, 3.69, 10.07], "O70": [6.11, 4.32, 4.86], "O71": [7.11, 6.44, 7.26], "O72": [6.73, 1.64, 0.95], "Ti73": [6.8, 1.71, 5.08], "Ti74": [9.37, 1.26, 8.88], "Ti75": [3.12, 1.49, 5.43], "Ti76": [2.88, 6.72, -0.52], "Ti77": [1.0, 2.9, 0.78], "Ti78": [0.69, 7.38, 4.84], "Ti79": [9.46, 4.66, 4.98], "Ti80": [5.34, 11.38, 10.14], "Ti81": [0.75, 10.3, 6.89], "Ti82": [3.88, 4.9, 8.06], "Ti83": [4.17, 7.09, 5.09], "Ti84": [10.0, 9.93, 3.7], "Ti85": [7.85, 7.73, 3.62], "Ti86": [5.73, 7.37, 8.01], "Ti87": [4.15, 3.65, 0.41], "Ti88": [9.19, 2.19, 3.0], "Ti89": [4.51, 3.84, 3.96], "Ti90": [1.5, 6.31, 1.97], "Ti91": [8.02, 9.75, 6.44], "Ti92": [6.54, 4.63, 6.6], "Ti93": [3.15, 10.07, -0.01], "Ti94": [9.02, 6.75, 7.08], "Ti95": [10.62, 10.78, 0.53], "Ti96": [1.13, 3.84, 3.64], "Ti97": [7.22, 3.37, 0.14], "Ti98": [9.9, 5.3, 10.18], "Ti99": [4.94, 8.68, 2.54], "Ti100": [7.38, 0.04, 2.01], "Ti101": [5.18, 2.3, 7.91], "Ti102": [2.29, 7.95, 7.55], "Ti103": [6.54, 6.63, 0.21], "Ti104": [10.45, 1.89, 5.76], "Ti105": [2.18, 9.62, 3.31], "Ti106": [7.88, 9.18, 9.34], "Ti107": [8.73, 5.3, 2.02], "Mg108": [4.55, 10.14, 7.52]}}, "gap_in_hse06_ev": 4.27, "gap_in_r2scan_ev": 3.01, "levels": [{"charges": "0/−1", "above_valence_edge_in_hse06_ev": 2.36, "below_conduction_edge_in_hse06_ev": 1.91, "above_valence_edge_in_r2scan_ev": 1.39, "notes_on_hse06": ["Here the spin changes on the atoms beside the Mg, and hardly on the Mg itself."]}, {"charges": "−1/−2", "above_valence_edge_in_hse06_ev": 1.3, "below_conduction_edge_in_hse06_ev": 2.97, "above_valence_edge_in_r2scan_ev": 0.57, "notes_on_hse06": ["Here the spin changes on the atoms beside the Mg, and hardly on the Mg itself."]}, {"charges": "0/−2", "above_valence_edge_in_hse06_ev": 1.83, "below_conduction_edge_in_hse06_ev": 2.44, "above_valence_edge_in_r2scan_ev": 0.98}], "vertical_levels": [{"from_charge": "−1", "to_charge": "−2", "above_valence_edge_in_hse06_ev": 3.32, "below_conduction_edge_in_hse06_ev": 0.95}], "states_in_hse06": [{"charge": "0", "unpaired_electrons": 0, "carriers": "on or beside the defect", "lowest_of_the_charges_tried_at_fermi_levels": "below 1.83 eV", "formation_energy_in_r2scan_ev": 4.74, "bonds_of_the_added_Mg": "O at 1.95, O at 1.98, O at 2.04, O at 2.06, O at 2.07 Å", "new_bonds_between_anions": ["O15–O37 at 1.44 Å"], "other_minima": [{"uncorrected_energy_over_this_in_hse06_ev": 0.05, "unpaired_electrons": 0}, {"uncorrected_energy_over_this_in_hse06_ev": 1.13, "unpaired_electrons": 2, "carriers": "some trapped elsewhere in the film"}], "unpaired_electrons_tried_in_either_method": [0, 2], "starts": {"HSE06": 4, "r²SCAN": 20}, "largest_force_ev_per_angstrom": 0.043, "relaxed_positions_of_atoms_that_moved_over_0.15_angstrom": {"O2": [7.79, 8.32, 5.44], "O6": [9.6, 9.24, 10.46], "O13": [8.15, 4.79, 10.74], "O14": [4.45, 8.24, 6.67], "O15": [5.34, 9.21, 8.76], "O20": [3.53, 3.29, 7.45], "O29": [2.51, 2.26, 11.05], "O34": [7.41, 7.37, 9.88], "O37": [6.55, 9.04, 8.01], "O44": [7.27, 10.31, -0.13], "O46": [5.78, 0.62, 8.39], "O52": [4.38, 0.13, -0.11], "O55": [1.63, -0.08, 0.55], "O66": [4.16, 1.0, 6.68], "Ti80": [5.69, 11.25, 9.88], "Ti86": [5.57, 7.36, 7.92], "Ti93": [3.0, 9.97, 0.01], "Ti106": [8.13, 8.95, 9.42], "Mg108": [4.5, 10.22, 7.16]}}, {"charge": "−1", "unpaired_electrons": 1, "carriers": "on or beside the defect", "formation_energy_in_r2scan_ev": 6.13, "correction_included_in_hse06_ev": 0.12, "bonds_of_the_added_Mg": "O at 2.03, O at 2.04, O at 2.04, O at 2.07, O at 2.10, O at 2.26 Å", "atoms_with_most_spin": [{"atom": "O15", "spin": 0.49, "from_the_added_atom_angstrom": 2.1, "bonds": "Ti at 1.98, Ti at 1.99, Mg at 2.10 Å"}, {"atom": "O52", "spin": 0.49, "from_the_added_atom_angstrom": 3.6, "bonds": "Ti at 1.86, Ti at 1.87 Å"}], "other_minima": [{"uncorrected_energy_over_this_in_hse06_ev": 0.4, "unpaired_electrons": 1}, {"uncorrected_energy_over_this_in_hse06_ev": 0.58, "unpaired_electrons": 1}, {"uncorrected_energy_over_this_in_hse06_ev": 1.27, "unpaired_electrons": 1, "carriers": "some trapped elsewhere in the film"}], "unpaired_electrons_tried_in_either_method": [1], "starts": {"HSE06": 4, "r²SCAN": 12}, "largest_force_ev_per_angstrom": 0.019, "relaxed_positions_of_atoms_that_moved_over_0.15_angstrom": {"O15": [4.4, 9.77, 9.46], "O48": [0.62, 8.27, 6.99], "O52": [4.11, 0.58, 0.3], "O66": [4.16, 0.94, 6.75], "Ti80": [5.48, 11.35, 10.0], "Ti93": [3.1, 9.93, -0.05]}}, {"charge": "−2", "unpaired_electrons": 0, "lowest_of_the_charges_tried_at_fermi_levels": "above 1.83 eV", "formation_energy_in_r2scan_ev": 6.69, "correction_included_in_hse06_ev": 0.3, "bonds_of_the_added_Mg": "O at 2.02, O at 2.05, O at 2.05, O at 2.06, O at 2.08, O at 2.23 Å", "unpaired_electrons_tried_in_either_method": [0, 2], "starts": {"HSE06": 2, "r²SCAN": 11}, "largest_force_ev_per_angstrom": 0.023, "relaxed_positions_of_atoms_that_moved_over_0.15_angstrom": {"O15": [4.39, 9.76, 9.45], "O20": [3.56, 3.3, 7.47], "O66": [4.16, 0.93, 6.74]}}]}